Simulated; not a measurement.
{"step": "cyclo[C(CHC)CHCHCHCH]* → CHCHCHC(CH)CHC*", "covered_by": "CO*, 4 in the cell, or 4.0 a nm²", "face": "Rh(111)", "about": "Part of a network of reactions for the thermal atomic layer deposition of Rh on itself. The slab was cut from the crystal at rev-vdW-DF2's lattice (a = 3.811 Å), and is 6.6 Å thick, with its lowest 50% of atoms held. In rev-vdW-DF2's tests of this slab with Cl, CO and an adatom, a finer k-mesh than the energies' moved an energy of adsorption by up to 0.01 eV (0.6%), a wider cell (where the site was the same) by 0.04 eV (2.1%), and more held layers by 0.06 eV (3.0%), where the percentages are of those energies' mean size. The clean slab has no moment in rev-vdW-DF2, but r²SCAN+rVV10 has a magnetic state that is 3 meV an atom lower, which isn't used.", "method": "Plane-wave PAW DFT in our DFT code. rev-vdW-DF2 made the structures and vibrations, from starts that learned potentials proposed, and r²SCAN+rVV10, optB88-vdW and RPBE are single points on those structures. optB88-vdW is close kin to rev-vdW-DF2, so their agreement shows little. RPBE has no dispersion, so it binds large fragments too weakly, to the slab and to each other. A star marks what is adsorbed. Energies are electronic, with no zero-point energy unless they say so. PET-MAD ran with D3 dispersion. The slab is Rh64, with its lowest 32 atoms held, in a cell of 1.01 nm² by 22.5 Å, with a dipole correction. Its k-mesh is 2×2 shifted for structures and 3×3 shifted for energies, which are extrapolated from a Gaussian smearing of 0.2 eV. Each energy had a search for lower electronic states. rev-vdW-DF2's also tested for a magnet, and the other methods have spin only where it found one. In a bond or a structure the slab's atoms are marked (s) and the layer's (l), and z is from the slab's highest atom under the layer alone. Atoms count as bonded within 1.22 times the sum of their covalent radii plus 0.1 Å, and hollows of different stacking aren't told apart. Wavenumbers are with the slab held still, so by the reduced mass the stretch of a bond to one of its atoms is too low, by up to about half where that atom is much the lighter. The layer is held still too, so the stretch of a heavy atom's bond to one of its light atoms can be several times too low. The layer's copies are spectators, and whatever the equation names is added to them. Every structure has that same count, which stay whole on the slab but are arranged anew, and its energy is taken against the layer alone, as its own search arranged it, which needn't be the lowest way. What is added can squeeze the spectators into the rest of a small cell, which can cost more than on a wide face at this coverage. Only a metal atom that is added, bare or in a complex, may bond to spectators, and not if one of its ligands is their like. Any other bond to one counts as another species, and so as another step. Whether such a layer would form, or last at a process's temperature, isn't tested here. Each reactant and product is at its lowest found, in a cell of its own with the whole layer.", "the_layer_alone_in_rev-vdW-DF2": {"copies_by_their_bonds": {"C to 3 Rh": 4}}, "search": "The learned potential PET-MAD began 18 scans and 40 guesses with the bonds half made, tried tops in 64 further arrangements of the spectators, and refined the lowest. DFT tried 3 of its lowest paths, and a lower one may exist. Moves between sites, of the spectators too, are taken to be faster than the step.", "known_errors": ["Against 15 barriers of small molecules on Ru, Rh, Ir and NiAl, derived from measurements (three are those of functionals that match molecular beams, one of them RPBE), the mean absolute error was 0.41 eV (46% of the mean size) in rev-vdW-DF2, 0.50 (55%) in r²SCAN+rVV10, 0.35 (39%) in optB88-vdW and 0.16 (18%) in RPBE. On average rev-vdW-DF2 put the 7 from the gas 0.56 eV (77%) too low, the 5 splittings on the surface 0.29 eV (31%) too low and the 3 recombinations 0.28 eV (22%) too high. In rev-vdW-DF2, 29 differences between them of over 0.2 eV (0.87 on average) were 58% off, and 86% had the right sign. So rev-vdW-DF2 missed our pass mark (0.2 eV and 25%, with differences under 50% off and 85% right in sign). RPBE met it. Trends between faces are barely tested. No measured case had a halogen, a precursor or a large ligand, or was on Mo or a silicide.", "That check is of clean faces. Among spectators only two values were checked, water's binding among O on Ru and CO's barrier to burning among O on Rh (with 0.44 of a layer, against the measured 0.5), and the mean absolute error was 0.18 eV (20% of the mean size) in rev-vdW-DF2, 0.33 (37%) in r²SCAN+rVV10, 0.18 (21%) in optB88-vdW and 0.27 (30%) in RPBE. These are too few for a pass.", "A lower arrangement may exist. A fragment that is no step's reactant has seldom had such a start.", "Of 161 random states and tops on covered faces, a search twice as long from another seed found one lower by over 0.1 eV for 29 (18%), by 1.12 eV at most, and only a higher one for 25. It found one for 1 of the 2 that had none.", "In 14 random cases with no spin in the narrower cells, VASP's r²SCAN+rVV10 gave the saddles' heights over their two ends within 0.008 eV of this program's on average (1.0% of their mean size), and 0.04 eV at worst."], "outcome": "The top is a saddle that was converged on DFT's forces, with a negative curvature along its mode. DFT relaxations from its two sides gave the structures before and after it. Those could stop at 0.05 eV/Å, so either may be a shelf and no true minimum.", "top_above_the_reactants_eV": {"covered": {"rev-vdW-DF2": 1.14, "r²SCAN+rVV10": 1.17, "optB88-vdW": 1.24, "RPBE": 1.26, "range": "0.12 eV, 10% of their mean size (0.10 eV without RPBE)"}, "clean": {"rev-vdW-DF2": 1.17, "r²SCAN+rVV10": 1.19, "optB88-vdW": 1.26, "RPBE": 1.26}}, "top_above_the_products_eV": {"covered": {"rev-vdW-DF2": 0.49, "r²SCAN+rVV10": 0.54, "optB88-vdW": 0.5, "RPBE": 0.48, "range": "0.06 eV, 12% of their mean size (0.05 eV without RPBE)"}, "clean": {"rev-vdW-DF2": 0.62, "r²SCAN+rVV10": 0.68, "optB88-vdW": 0.6, "RPBE": 0.59}}, "reaction_energy_eV": {"covered": {"rev-vdW-DF2": 0.66, "r²SCAN+rVV10": 0.62, "optB88-vdW": 0.74, "RPBE": 0.78, "range": "0.16 eV, 23% of their mean size (0.12 eV without RPBE)", "signs": "agree"}, "clean": {"rev-vdW-DF2": 0.55, "r²SCAN+rVV10": 0.51, "optB88-vdW": 0.66, "RPBE": 0.67}}, "rise_of_the_top_from_the_clean_face_eV": {"rev-vdW-DF2": -0.22, "r²SCAN+rVV10": -0.21, "optB88-vdW": -0.24, "RPBE": 0.02, "range": "0.26 eV, 151% of their mean size (0.03 eV without RPBE)", "signs": "too near zero to tell"}, "rates": {"about": "By transition-state theory, at kT/h over the highest in free energy of the top and the two sides, with no tunnelling, diffusion or count of equivalent paths. Where two fragments meet, a constant is per site, and is to be multiplied by both coverages. The adsorbate's atoms vibrate harmonically on a rigid slab, with imaginary modes and those under 50 cm⁻¹ raised to that, which understates the entropy of what is loosely bound. They leave out the layer's own vibrations and the entropy of its arrangements.", "°C": [200, 300, 400], "forward": {"rev-vdW-DF2_zero_point_change_to_the_top_eV": -0.08, "rev-vdW-DF2_prefactor_over_the_top_at_300_°C_per_s": "4.4e+12", "log10_rate_constant_per_s": {"rev-vdW-DF2": [1.2, 3.3, 4.7], "r²SCAN+rVV10": [1.0, 3.1, 4.5], "optB88-vdW": [0.2, 2.4, 4.0], "RPBE": [0.0, 2.3, 3.8], "range": [1.2, 1.0, 0.9], "range_without_RPBE": [1.0, 0.9, 0.7]}}, "backward": {"rev-vdW-DF2_zero_point_change_to_the_top_eV": -0.02, "rev-vdW-DF2_prefactor_over_the_top_at_300_°C_per_s": "9.1e+12", "log10_rate_constant_per_s": {"rev-vdW-DF2": [7.9, 8.8, 9.5], "r²SCAN+rVV10": [7.3, 8.3, 9.0], "optB88-vdW": [7.8, 8.7, 9.4], "RPBE": [8.0, 8.9, 9.5], "range": [0.7, 0.6, 0.5], "range_without_RPBE": [0.6, 0.5, 0.5]}}}, "in_rev-vdW-DF2": {"apart": {"cyclo[C(CHC)CHCHCHCH]*": "C to 3 Rh; C to 1 Rh (×6)", "CHCHCHC(CH)CHC*": "C to 3 Rh (×2); C to 1 Rh (×4); C to 2 Rh"}, "along_the_path": {"before": {"eV_against_the_top_on_the_structures_mesh": -1.12, "parting_C9–C11_Å": 1.44, "bonded": "C to 3 Rh; C to 1 Rh (×6)"}, "top": {"eV_against_the_top_on_the_structures_mesh": 0.0, "parting_C9–C11_Å": 2.0, "bonded": "C to 3 Rh; C to 1 Rh (×4); C to 2 Rh (×2)"}, "after": {"eV_against_the_top_on_the_structures_mesh": -0.47, "parting_C9–C11_Å": 2.66, "bonded": "C to 3 Rh (×2); C to 1 Rh (×4); C to 2 Rh"}}, "at_the_top": {"bonds_to_the_slab_Å": {"C1–Rh(s)": [1.96, 1.99, 2.02], "C2–Rh(s)": [2.26], "C4–Rh(s)": [2.18], "C5–Rh(s)": [2.2], "C7–Rh(s)": [2.19], "C9–Rh(s)": [2.06, 2.3], "C11–Rh(s)": [2.1, 2.19]}, "own_bonds_Å": {"C1–C2": 1.42, "C2–C4": 1.49, "C4–C5": 1.43, "C5–C7": 1.46, "C7–C9": 1.43, "C4–C11": 1.49}, "bader_charge_e": -0.42, "bader_charges_e": {"C1": -0.32, "C2": -0.05, "C4": -0.04, "C5": -0.07, "C7": -0.05, "C9": -0.2, "C11": -0.2}, "work_function_eV": {"the_layer_alone": 6.57, "with_it": 5.57}, "wavenumbers_cm-1": "467i 153 205 237 327 367 405 445 482 517 538 541 595 628 704 757 792 805 839 867 894 964 1058 1070 1115 1144 1170 1225 1304 1327 1383 2991 3025 3039 3050 3084", "to_the_nearest_spectators_Å": ["H8–O(l) 3.00", "H3–O(l) 3.10", "C1–C(l) 3.23"], "structure_Å": "C1 0.00 0.00 1.25; C2 -0.54 -1.04 2.05; H3 -1.33 -0.92 2.80; C4 0.28 -2.28 1.96; C5 -0.16 -3.63 2.12; H6 -1.14 -3.88 2.53; C7 0.94 -4.58 2.13; H8 0.88 -5.46 2.78; C9 2.22 -4.04 1.77; H10 3.11 -4.32 2.35; C11 1.73 -2.10 1.68; H12 2.35 -1.59 2.43; Rh(s) -1.39 -0.75 -0.02; Rh(s) 1.39 -0.72 0.01; Rh(s) -0.05 1.62 0.14; Rh(s) -0.15 -3.09 -0.02; Rh(s) 1.32 -5.33 0.11; Rh(s) 2.67 -3.02 0.04; O(l) 1.44 -8.41 2.67; O(l) -4.04 -2.42 2.59; C(l) -0.02 3.22 1.45"}}, "run_times": ["a search for a fragment's layers with the learned potential PET-MAD (104 atoms): 1,546 s on 16 vCPUs (AMD EPYC).", "anneals by molecular dynamics, and relaxations with a learned potential, and not DFT (72 atoms): 79 s on one shared H100.", "relaxations with a learned potential, and not DFT (72 atoms): 1 s on one shared H100.", "rev-vdW-DF2 relaxation of a slab in our DFT code, 4 runs (72 atoms): 45 to 141 s each on 16 vCPUs (AMD EPYC).", "rev-vdW-DF2 single point on a slab in our DFT code, with a search for lower electronic states, 4 runs (72 to 84 atoms): 38 to 672 s each on 16 vCPUs (AMD EPYC, Intel Xeon).", "a search for a fragment's poses with the learned potential PET-MAD (76 atoms): 863 s on 16 vCPUs (Intel Xeon).", "a search for a step's saddles with the learned potential PET-MAD, 2 runs (76 to 84 atoms): 545 to 985 s each on 16 vCPUs (AMD EPYC, Intel Xeon).", "a search for a fragment's poses among spectators with the learned potential PET-MAD (84 atoms): 376 s on 16 vCPUs (AMD EPYC).", "rev-vdW-DF2 search for a saddle and its ends in our DFT code, with the learned potential PET-MAD choosing the steps (84 atoms): 843 s on 16 vCPUs (Intel Xeon).", "r²SCAN+rVV10 single point on a slab in our DFT code, with a search for lower electronic states, 2 runs (72 to 84 atoms): 217 to 355 s each on 16 vCPUs (AMD EPYC, Intel Xeon).", "optB88-vdW single point on a slab in our DFT code, with a search for lower electronic states, 2 runs (72 to 84 atoms): 73 to 248 s each on 16 vCPUs (Intel Xeon).", "RPBE single point on a slab in our DFT code, with a search for lower electronic states, 2 runs (72 to 84 atoms): 69 to 135 s each on 16 vCPUs (Intel Xeon).", "rev-vdW-DF2 force constants of an adsorbate by finite differences in our DFT code, 2 runs (84 atoms): 517 to 572 s each on 16 vCPUs (AMD EPYC)."]}